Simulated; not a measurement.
{"material": "amorphous Sn₅₆In₂₀Si₁₅Ga₉ oxide", "nominal_atomic_percent": {"Ga": 3.15, "In": 7.01, "O": 64.97, "Si": 5.25, "Sn": 19.61}, "how_its_cells_were_made": "The learned potential PET-MAD-S 1.6 cooled 6 melts of about 99 atoms (starting temperature 3200 to 3600 K) at 70 to 79 K/ps, with its pressure corrected to DFT's, to 45% of their starting temperature, and then to 300 K in a few ps. VASP, in r²SCAN+rVV10 without spin, then relaxed each glass's atoms and volume at 0 K. Springs kept the hot anions from pairing. So fast a quench leaves more disorder than a real glass has, and the composition may really crystallise or unmix.", "cell": "Number 3 of 6. One cell's values scatter about the glass's.", "atoms_in_the_cell": {"Ga": 3, "In": 7, "O": 65, "Si": 6, "Sn": 19}, "structure": {"method": "A learned potential's quench, last relaxed in r²SCAN+rVV10 by our DFT code.", "cubic_cell_side_angstrom": 10.755, "positions_angstrom": {"Ga": [[2.59, 6.46, 5.41], [5.04, 5.22, 8.17], [10.33, 2.72, 8.65]], "In": [[4.38, 0.62, 3.8], [2.71, 3.05, 6.53], [9.64, 5.53, 2.28], [6.32, 8.48, 8.66], [8.09, 4.47, 7.01], [2.58, 10.02, 0.65], [9.92, 6.05, 9.46]], "O": [[9.99, 10.41, 10.72], [4.1, 2.92, 10.43], [6.5, 7.78, 4.18], [9.83, 4.81, 0.43], [1.91, 8.92, 9.83], [3.83, 6.04, 9.57], [9.82, 2.22, 10.48], [9.03, 5.39, 5.08], [8.41, 10.07, 6.87], [0.83, 5.72, 6.01], [4.17, 2.09, 5.42], [6.62, 5.9, 5.57], [4.32, 9.0, 8.46], [1.97, 2.44, 2.95], [0.41, 4.57, 3.28], [6.13, 3.89, 7.41], [2.65, 0.05, 7.28], [5.18, 0.82, 8.0], [3.04, 4.66, 5.07], [8.14, 6.83, 0.29], [0.13, 0.04, 5.31], [6.7, 2.97, 4.26], [1.36, 1.18, 0.46], [1.26, 5.99, 9.12], [6.25, 8.35, 6.57], [9.62, 2.37, 4.48], [6.59, 1.02, 2.22], [2.38, 7.81, 6.8], [5.88, 0.16, 5.24], [10.01, 1.26, 2.19], [3.6, 4.04, 8.02], [9.96, 3.37, 6.87], [7.9, 9.34, 9.55], [6.36, 6.4, 9.21], [4.56, 6.46, 6.93], [10.14, 8.09, 9.75], [2.16, 6.48, 3.46], [1.19, 2.44, 5.39], [4.16, 7.54, 4.77], [0.78, 8.21, 4.79], [4.73, 5.65, 2.89], [5.85, 10.37, 0.13], [4.34, 3.21, 2.56], [1.34, 3.08, 8.78], [7.1, 2.15, 10.04], [3.04, 8.31, 1.87], [3.54, 0.39, 9.79], [5.36, 9.6, 2.73], [6.51, 4.8, 0.58], [8.02, 3.39, 2.05], [9.03, 6.43, 7.57], [8.44, 0.13, 4.36], [10.29, 7.56, 1.95], [3.76, 0.63, 1.77], [2.55, 10.51, 4.43], [8.88, 4.11, 8.97], [7.81, 9.45, 1.83], [5.64, 7.42, 0.89], [0.08, 8.84, 7.25], [10.17, 0.9, 8.03], [7.66, 5.83, 3.01], [7.79, 2.1, 6.76], [8.71, 7.82, 4.97], [0.97, 10.07, 2.32], [2.25, 4.29, 0.98]], "Si": [[10.5, 1.06, 0.63], [6.42, 10.26, 1.64], [3.84, 10.57, 8.31], [7.76, 6.49, 4.51], [5.46, 7.13, 5.75], [6.58, 6.38, 0.12]], "Sn": [[9.62, 9.76, 8.6], [9.35, 1.07, 6.13], [8.15, 1.76, 3.23], [2.66, 7.5, 8.79], [6.13, 4.21, 2.69], [5.35, 1.38, 10.04], [1.63, 9.62, 6.05], [1.25, 8.16, 2.84], [10.24, 7.19, 6.17], [2.49, 4.43, 9.67], [4.78, 7.66, 2.72], [10.71, 4.03, 5.13], [9.05, 8.63, 0.58], [2.93, 2.33, 1.19], [0.91, 0.94, 3.69], [2.71, 4.56, 3.07], [5.94, 2.06, 6.22], [7.32, 9.48, 5.23], [8.24, 3.54, 0.03]]}}, "density": {"method": "The volume that VASP's r²SCAN+rVV10 gave after the learned potential's quench.", "known_error": "It was 4% from the measured density (root mean square) in 45 oxide glasses and dense films.", "g_per_cm3": 5.98}, "thermal_conductivity": {"method": "Calculated by the harmonic theory of Allen and Feldman, in r²SCAN+rVV10 without spin, by our plane-wave PAW DFT code. That relaxed the cell's atoms again at its volume, to 0.003 eV/Å, and found its force constants by perturbation theory, at 500 eV and Γ. They were interpolated to 4×4×4 wavevectors, with the long-ranged forces of the Born charges. A mode's diffusivity sums its couplings to the others by the heat flux, and we gave that sum's delta function a Gaussian's standard deviation of 1.1 meV, which is four spacings of the lower half of the modes. The modes have Bose–Einstein statistics, and the structure is frozen at every temperature. Anharmonicity, the long free paths of sound waves, any electrons' heat and a film's interfaces are left out.", "known_error": "It usually reads low, and it failed its check on films. For about 55 bulk oxide glasses at room temperature, it gave a median 0.8 of the measured value, and 0.65 to 1.1 for eight in ten. About a quarter of those were measured as diffusivities, which we multiplied by our own heat capacities. For 19 oxide and nitride films the median was 0.8 too, but that range was 0.5 to 1.6, and it predicted the changes between one laboratory's films no better than assuming none. In–Zn and In–Ga–Zn oxides read 0.45 to 0.75, and no oxide of Hf or Zr could be checked. Other temperatures are nearly unchecked, and the cold values can be much lower still, as Si₃N₄'s was at 100 K.", "at_300_k_w_per_m_k": 0.775, "along_x_y_and_z_at_300_k_w_per_m_k": [0.798, 0.809, 0.719], "by_temperature_w_per_m_k": {"100 K": 0.426, "150 K": 0.566, "200 K": 0.661, "250 K": 0.728, "300 K": 0.775, "400 K": 0.835, "500 K": 0.868, "600 K": 0.887}}, "dielectric_response": {"method": "Perturbation theory in r²SCAN+rVV10 by our DFT code, on a shifted 2×2×2 mesh, with the ions' part from the harmonic modes at Γ. One soft mode can dominate that part in a cell.", "known_error": "These weren't themselves checked against measurements. In 356 oxide cells both constants were a median 2% above those of a method in VASP, whose static constant erred by about 25% against measured oxides. That one was 1.6 to 1.8 times too high for five of nine films with much La or Zr, and only 0.4 to 0.6 of the four highest measured constants, those of Nb₂O₅, SrTa₂O₆, LaLuO₃ and a bismuth borate.", "electronic_dielectric_constant": 3.97, "static_dielectric_constant": 14.7, "mean_born_charges_e": {"Ga": 3.2, "In": 3.34, "O": -2.03, "Si": 3.43, "Sn": 4.11}}, "run_times": ["r²SCAN+rVV10 relaxation, perturbation theory with a field and Allen–Feldman sums in our DFT code (100 atoms): 680 s on 16 vCPUs (AMD EPYC)."]}